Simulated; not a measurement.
{"material": "amorphous Ta₆₇Zr₃₃ oxide", "family": "optical oxide films and glasses", "design": {"base": "Ta", "second": "Zr", "second_percent": 33, "third": null, "third_percent": 0, "fourth": null, "fourth_percent": 0}, "nominal_atomic_percent": {"O": 70.01, "Ta": 20.09, "Zr": 9.9}, "method": "One cell of this glass, which learned potentials quenched from the melt and DFT then relaxed. One cell's values scatter about the glass's. Springs kept the hot anions from pairing. So fast a quench leaves more disorder than a real glass has, and the composition may really crystallise or unmix. VASP then calculated the cells in r²SCAN+rVV10 at one k-point, without spin. A cell counts as relaxed if no force is over 0.15 eV/Å. A learned potential proposes how the ions follow a strain or a field, and directions in which it slides are pinned. That can leave one cell's modulus a fifth too high. The moduli are Voigt's averages, an upper bound. Neighbours are counted within 1.32 times the cation's usual distance to its three nearest anions, and their means are over the cations. The mean bond length averages each kind of bond's median. The formation energy is from the elements' crystals and molecules, whose runs had their own cutoff and k-meshes, with no correction. The electrons' responses are plain r²SCAN's. The spectrum is of independent electrons on a finer mesh, with the empty bands raised by HSE06's shift. Tauc's line is fitted where α is 30,000 to 200,000 per cm, and no gap is given where it ends well below the cells' lowest transitions. The index is at 633 nm, from ε∞ in a finite field, with that spectrum's dispersion.", "check_against_measurements": {"summary": "Against measurements on dense films and bulk glasses of oxides and oxynitrides, this method's mean error, and its root-mean-square error in a change, were: density 1% low and 5% (45 cases); Young's modulus 18% low and 21% (29 cases); index 1% high and 3% (34 cases); dielectric constant κ 3% low and 37% (76 cases); Tauc gap 13% low and 23% (31 cases, and 1 with no value). Over amorphous materials of all sorts, they were 1% high and 2% for 50 bond lengths, and 1% high and 13% for 53 coordination numbers. No formation energy or thermal conductivity was compared.", "properties": {"density": {"bar": "met", "least_change_taken_as_resolved": "12%"}, "Young's modulus": {"bar": "missed, with an error in a change of 21% (23% among films), against a bar of 11% and 64% for predicting no change", "least_change_taken_as_resolved": "26%"}, "refractive index": {"bar": "missed, with an error in a change of 4.1% among films, against a bar of 3.5% and 19% for predicting no change", "least_change_taken_as_resolved": "7%"}, "dielectric constant κ": {"bar": "missed, with an error in a change of 37% (45% among films), against a bar of 15% and 90% for predicting no change", "least_change_taken_as_resolved": "57%"}, "Tauc gap": {"bar": "missed, with an error in a change of 23%, against a bar of 9% and 39% for predicting no change", "least_change_taken_as_resolved": "26%"}, "mean bond length": {"bar": "missed, with an error in a change of 2.7% among films, against a bar of 2% and 22% for predicting no change", "least_change_taken_as_resolved": "4%"}, "mean coordination number": {"bar": "missed, with an error in a change of 13% (15% among films), against a bar of 10% and 69% for predicting no change", "least_change_taken_as_resolved": "17%"}}}, "known_limit": "In the comparison with measurements, five of nine films with much La or Zr had a calculated κ of 1.6 to 1.8 times the measured one, though two of LaLuO₃ had a third too little. So a rise in κ that comes from adding either may not be real.", "atoms_in_the_cell": {"O": 68, "Ta": 20, "Zr": 9}, "density_g_per_cm3": 6.777, "youngs_modulus_gpa": 100.027, "mean_coordination": 5.828, "mean_bond_length_angstrom": 2.012, "formation_energy_ev_per_atom": -3.187, "bulk_modulus_gpa": 83.959, "shear_modulus_gpa": 38.429, "failures": [], "structure_from_the_learned_potential": {"cubic_cell_side_angstrom": 11.079, "positions_angstrom": {"O": [[8.076, 9.236, 3.036], [6.973, 5.162, 7.563], [2.477, 5.914, 0.575], [4.49, 4.846, 1.958], [7.72, 1.813, 9.565], [10.246, 10.51, 0.178], [2.714, 0.496, 9.341], [3.362, 6.208, 6.77], [7.936, 4.486, 10.181], [4.886, 4.321, 6.25], [8.251, 5.359, 1.72], [4.308, 0.908, 2.484], [9.357, 6.662, 7.484], [8.748, 3.851, 5.512], [6.179, 9.542, 1.169], [5.182, 1.398, 10.881], [0.711, 8.839, 2.15], [2.552, 5.041, 4.273], [0.629, 4.543, 2.076], [6.574, 3.996, 3.611], [6.337, 6.796, 3.363], [8.862, 7.215, 4.849], [3.388, 8.711, 5.263], [3.685, 2.929, 7.915], [5.502, 1.275, 8.222], [4.575, 0.432, 5.792], [7.418, 9.741, 5.416], [3.435, 9.128, 2.189], [10.843, 5.105, 5.226], [6.321, 9.774, 7.744], [7.284, 0.891, 3.713], [4.966, 9.999, 9.89], [9.993, 9.971, 5.467], [8.888, 8.069, 0.761], [3.358, 2.576, 5.233], [0.543, 2.528, 4.071], [1.731, 10.816, 3.536], [0.033, 1.344, 7.105], [3.741, 9.348, 7.711], [2.293, 7.007, 2.733], [9.885, 2.875, 0.457], [1.189, 9.903, 6.767], [0.884, 1.424, 1.693], [9.31, 1.43, 5.112], [6.329, 6.627, 0.609], [9.731, 3.812, 7.887], [0.792, 7.806, 5.107], [8.659, 0.12, 7.697], [9.122, 2.983, 2.947], [5.994, 7.491, 5.953], [9.879, 10.893, 2.667], [6.636, 2.301, 5.944], [1.349, 3.807, 6.704], [7.574, 7.213, 9.583], [3.39, 3.125, 10.766], [1.829, 8.399, 8.948], [6.47, 3.462, 1.033], [5.504, 9.432, 3.961], [1.931, 9.985, 0.205], [9.838, 6.021, 9.952], [0.689, 6.808, 7.402], [3.694, 8.121, 10.805], [10.314, 9.365, 8.557], [0.579, 7.576, 10.999], [2.83, 3.087, 2.389], [7.866, 0.994, 1.014], [5.131, 6.96, 8.703], [7.602, 9.953, 10.164]], "Ta": [[4.941, 10.158, 2.384], [2.88, 4.456, 5.976], [10.786, 2.929, 2.159], [10.56, 10.641, 7.13], [4.91, 2.148, 6.52], [7.787, 2.748, 4.418], [8.35, 6.449, 0.109], [7.18, 0.037, 8.746], [0.496, 10.605, 1.408], [8.654, 5.13, 8.491], [7.309, 8.12, 4.375], [8.742, 10.869, 4.258], [3.158, 9.693, 9.582], [10.462, 6.704, 5.854], [5.404, 6.105, 7.1], [3.962, 1.87, 9.494], [8.01, 2.618, 0.102], [2.515, 5.091, 2.27], [6.395, 5.312, 2.203], [2.13, 7.81, 0.862]], "Zr": [[2.201, 8.17, 6.908], [2.298, 1.647, 3.697], [4.584, 2.666, 1.265], [5.918, 8.168, 10.246], [1.981, 8.828, 3.839], [5.151, 9.646, 6.143], [10.569, 3.03, 6.091], [10.934, 7.612, 9.108], [8.399, 10.095, 1.051]]}}, "structure_relaxed_by_dft": {"cubic_cell_side_angstrom": 11.064, "positions_angstrom": {"O": [[8.068, 9.227, 3.028], [6.942, 5.136, 7.575], [2.497, 5.914, 0.567], [4.485, 4.834, 1.953], [7.7, 1.801, 9.566], [10.232, 10.502, 0.174], [2.702, 0.51, 9.332], [3.365, 6.201, 6.778], [7.935, 4.465, 10.186], [4.888, 4.323, 6.217], [8.259, 5.353, 1.74], [4.287, 0.911, 2.488], [9.332, 6.653, 7.479], [8.737, 3.864, 5.497], [6.173, 9.49, 1.158], [5.166, 1.408, 10.864], [0.726, 8.826, 2.145], [2.555, 5.036, 4.268], [0.622, 4.555, 2.062], [6.553, 3.995, 3.616], [6.302, 6.794, 3.345], [8.85, 7.199, 4.82], [3.39, 8.681, 5.258], [3.675, 2.964, 7.887], [5.477, 1.287, 8.213], [4.568, 0.435, 5.77], [7.41, 9.728, 5.407], [3.437, 9.13, 2.178], [10.834, 5.1, 5.204], [6.309, 9.75, 7.73], [7.255, 0.886, 3.713], [4.972, 10.014, 9.879], [9.977, 9.951, 5.472], [8.906, 8.055, 0.756], [3.343, 2.579, 5.231], [0.532, 2.525, 4.051], [1.731, 10.795, 3.532], [0.021, 1.348, 7.119], [3.732, 9.344, 7.698], [2.299, 7.001, 2.722], [9.894, 2.843, 0.436], [1.193, 9.894, 6.78], [0.903, 1.431, 1.698], [9.304, 1.435, 5.088], [6.338, 6.596, 0.595], [9.702, 3.793, 7.885], [0.794, 7.795, 5.107], [8.625, 0.119, 7.682], [9.083, 2.976, 2.907], [6.0, 7.488, 5.936], [9.883, 10.868, 2.67], [6.639, 2.296, 5.941], [1.326, 3.81, 6.707], [7.589, 7.173, 9.563], [3.374, 3.145, 10.762], [1.836, 8.362, 8.954], [6.469, 3.463, 1.044], [5.497, 9.412, 3.955], [1.93, 9.972, 0.198], [9.843, 5.989, 9.944], [0.683, 6.789, 7.397], [3.708, 8.13, 10.785], [10.304, 9.367, 8.578], [0.565, 7.557, 11.007], [2.826, 3.09, 2.392], [7.843, 0.974, 1.024], [5.142, 6.989, 8.677], [7.589, 9.914, 10.146]], "Ta": [[4.949, 10.15, 2.372], [2.87, 4.445, 5.978], [10.776, 2.929, 2.158], [10.542, 10.628, 7.141], [4.907, 2.157, 6.503], [7.778, 2.747, 4.401], [8.371, 6.425, 0.122], [7.145, 0.034, 8.742], [0.498, 10.596, 1.415], [8.626, 5.122, 8.484], [7.291, 8.098, 4.359], [8.721, 10.85, 4.266], [3.163, 9.691, 9.559], [10.439, 6.696, 5.844], [5.391, 6.108, 7.082], [3.934, 1.898, 9.475], [8.011, 2.61, 0.117], [2.508, 5.084, 2.26], [6.385, 5.301, 2.19], [2.136, 7.811, 0.856]], "Zr": [[2.189, 8.147, 6.911], [2.297, 1.64, 3.694], [4.578, 2.664, 1.269], [5.936, 8.164, 10.227], [1.98, 8.803, 3.836], [5.13, 9.638, 6.123], [10.547, 3.035, 6.097], [10.924, 7.602, 9.118], [8.395, 10.074, 1.045]]}}, "run_times": ["melt and quench on the learned potential PET-MAD-S 1.6 (with VASP's single points, to correct its pressure), 6 runs (97 to 100 atoms): 3,324 to 7,457 s each on 4 vCPUs (AMD EPYC, Intel Xeon).", "r²SCAN+rVV10 relaxation in VASP, 6 runs (97 to 100 atoms): 479 to 2,809 s each on 16 vCPUs (AMD EPYC, Intel Xeon).", "r²SCAN response to a field in VASP, 4 runs (100 atoms): 1,659 to 3,192 s each on 16 vCPUs (AMD EPYC).", "r²SCAN+rVV10 force constants in VASP, 4 runs (100 atoms): 676 to 943 s each on 16 vCPUs (AMD EPYC).", "r²SCAN+rVV10 elastic constants in VASP, 6 runs (97 to 100 atoms): 937 to 1,542 s each on 16 vCPUs (AMD EPYC, Intel Xeon).", "HSE06 levels in VASP, 4 runs (100 atoms): 219 to 404 s each on 16 vCPUs (AMD EPYC).", "r²SCAN optical spectrum in VASP, 4 runs (100 atoms): 920 to 1,114 s each on 16 vCPUs (AMD EPYC)."]}